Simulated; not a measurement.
{"formula": "KBr", "space_group": "Fm-3m", "property": "relaxed structure and ground state", "method": {"name": "r²SCAN", "program": "ABINIT 10.8.3", "in_general": "The crystal is relaxed with density functional theory in ABINIT, a plane-wave PAW code, using r²SCAN, a meta-GGA functional, with spin. DFT starts from a learned potential's guess (PET-MAD or PET-OMat) where that lies near the starting structure, and from the starting structure too where the guess goes far. A few collinear magnetic orders are tried wherever a moment survives, and the relaxation keeps the starting symmetry unless such an order lowers it. All this is at 0 K, for perfectly ordered crystals, without zero-point energy, spin–orbit coupling, a Hubbard U or long-range dispersion forces. ABINIT's PAW files are the JTH set, which was made with PBE."}, "values": {"volume_Å3_per_atom": 36.18, "density_g_per_cm3": 2.73, "formation_energy_eV_per_atom": -1.987, "band_gap_eV": 5.06, "least_direct_gap_eV": 5.06, "magnetic_order": "none"}, "structure": {"cell": {"a": 6.615}, "sites": [["K", "4a", 0, 0, 0], ["Br", "4b", 0.5, 0.5, 0.5]], "relaxed_in": "r²SCAN", "starting_structure": "a measured one from the Crystallography Open Database", "before_relaxation": {"space_group": "Fm-3m", "cell": {"a": 6.585}, "sites": [["K", "4a", 0, 0, 0], ["Br", "4b", 0.5, 0.5, 0.5]]}}, "measured": ["Measured at an unlisted temperature: a = 6.600 Å (Wyckoff, Crystal Structures, volume 1, 1963; COD 9008650). The relaxed volume is 0.7% larger.", "The calculation began from the structure of COD 9009734 (the Crystallography Open Database).", "That cell is probably in kX units, and so 0.2% too short, which makes its volume 0.6% too small."], "notes_on_the_results": {"notes": ["Relaxed KBr: space group Fm-3m, 2 atoms in the primitive cell, 36.18 Å³ per atom, 2.73 g/cm³", "Neighbours: K has 6 Br at 3.31 Å [KBr₆ octahedron]. Br has 6 K at 3.31 Å.", "Formation energy: −1.987 eV per atom, from bcc K (space group Im-3m) and solid Br₂ (space group Cmce).", "Magnetism: no moments survive from a start with parallel spins.", "Band gap (r²SCAN): 5.06 eV, direct, at Γ."]}, "run_times": {"this_calculation": ["ABINIT, r²SCAN single point (2 atoms, 4×4×4 k-mesh, spin-polarised, light settings): 33 s on 16 vCPUs (AMD EPYC).", "The learned potential PET-OMat, finite-difference Hessian to precondition DFT's relaxation, 2 runs (2 atoms): 9 to 10 s each on 4 vCPUs (AMD EPYC).", "ABINIT, r²SCAN relaxation, 2 runs (2 atoms, 3 steps): 83 s (4×4×4 k-mesh) and 1.8 min (7×7×7 k-mesh) on 16 vCPUs (AMD EPYC).", "ABINIT, r²SCAN single point with band energies (2 atoms, 5×5×5 k-mesh, bands at 49 k-points): 35 s on 16 vCPUs (AMD EPYC).", "Together these used 70 vCPU-minutes."]}}